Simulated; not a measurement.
{"what": "The least recoil energy that knocks OH off a surface, as in sputtering and in the ion step of plasma atomic layer etching", "surface": "α-quartz SiO₂(0001) with 9.7 geminal silanols per nm²", "kick": "It's given to the group OH, led by its O, along the outward normal. All its atoms get the same velocity, whereas a real collision usually hits one. Of a recoil of the O alone, only 94% would be the motion of the group as a whole, so its threshold could be quite different.", "series": "Other records change the material, its ending, the modifier, its coverage, the kicked atoms or the angle.", "method": "Born–Oppenheimer molecular dynamics in plane-wave PAW DFT, with r²SCAN in VASP, a cutoff of 400 eV and no dipole correction. It has Γ alone, Gaussian smearing of 0.08 eV, whose free energy it follows, and the PAW files H, O and Si.", "search": "The kicked atoms are given one common velocity, and the rest start still, at 0 K. Velocity Verlet moves them on VASP's forces, with no thermostat and a time step that keeps each move under about 0.1 Å. As bonds stretch, the electrons are solved again from spin-polarised starts, and a lower state is taken. A trial near the threshold then goes back to about where that state became the lower. The energy that it still gains is added to the outward motion of the kicked atoms and their ligands. A trial ends once the leading atom has turned back, or has come clear, with whatever it carries, by 2.5 Å more than the covalent radii's sum and at least 4 Å, or by 0.8 Å less once it's over the whole slab and pulled by under 0.2 eV/Å. One that does neither in 1.6 ps or 700 steps, or that nears the slab's next image, counts as not leaving. One that is clear counts as leaving if it has energy to spare. That is its kinetic energy along the normal, less the binding that remains and the numerical drift of the total energy, of which a hot molecule, or one with atoms that weren't kicked, is charged only its rise's share. The binding comes from the slab and the fragment calculated apart, each neutral and as it stands. Kicks are tried until one that takes it off and one that doesn't lie within 6%. That assumes that a stronger kick never does less, which can fail where the atom runs into others or can take them with it. Where that seemed likely, a weaker kick was tried too.", "limits": "This is one site and one direction, and counts only the first flight. What leaves is taken to be neutral, and the electrons stay in their lowest state that was found. Their total spin is free to change, which a real flight may be too quick for, and would then cost more. There are no vibrations, which would spread the threshold, and no spin–orbit coupling, which would lower it for a heavy open-shell atom. It isn't the ion energy at which sputtering begins, since an ion passes on only part of its energy, and that has to be turned outwards.", "check_against_measurements": "Three thresholds in r²SCAN were checked against electron-beam damage. A threshold's largest part is the energy to free an atom, which was checked by 24 elements' cohesive energies, without zero-point or spin–orbit terms. In r²SCAN those are a mean of 0.36 eV (6%) off, and the differences between elements 0.51 eV (25%), of which 94% have the right sign. The three thresholds meet the marks that were set beforehand, and those differences miss theirs, of 20%. Neither check has a surface of this sort, so it's unchecked.", "slab": "H₂₈O₈₄Si₃₅, over 144 Å². The slab was cut from the bulk crystal, with five planes of Si. Its lowest layers are held at the bulk's places, and their cut bonds are capped with OH. Its top was annealed with the learned potential PET-MAD-S 1.6, and r²SCAN+rVV10 then chose among several forms. Its lattice is r²SCAN+rVV10's, from our DFT code. Its free atoms were relaxed in r²SCAN in VASP, to a largest force of 0.03 eV/Å.", "threshold_in_r²SCAN": {"eV": 7.83, "between_eV": [7.712, 8.136], "found": "where the spare energy vanishes, by interpolation", "the_O_leaves_just_above_it_as": "OH", "ratio_to_the_frozen_removal_energy": 1.23}, "the_kicked_atoms": {"about": "In r²SCAN, before the kick. Bonds are judged by distance, up to 1.25 times the covalent radii's sum, but none is counted between a compound's cations, and only one for an H on a non-metal. Bader's charges scatter by about 0.1 e between like atoms.", "kicked_mass_Da": 17.0, "depth_of_the_O_under_the_highest_atom_Å": 0.01, "bonds_to_the_rest_Å": {"O–Si": [1.64]}, "bonds_within_the_group_Å": {"O–H": [0.98]}, "Bader_charges_e": {"the_kicked_O": -1.5, "the_whole_group": -0.79, "mean_of_the_atoms_that_hold_it": {"Si": 3.22}}, "the_slab's_gap_on_these_k_points_eV": 6.52}, "frozen_removal_energy": {"about": "The energy to take the kicked atoms far away with every atom frozen, theirs and the slab's, as single points on the r²SCAN structure. The slab and the free atoms are each neutral, and each the lowest that a few starting spins led to. The other methods start from r²SCAN's electronic states, and only rVV10 has long-range dispersion. Nothing relaxes, so it's more than a desorption energy.", "eV": {"r²SCAN": 6.36, "r²SCAN+rVV10": 6.45, "PBEsol": 6.7, "RPBE": 5.85, "HSE06": 6.3}, "the_methods": "agree that it costs energy", "spread_eV": 0.85, "spread_%_of_r²SCAN's": 13.4, "moments_in_r²SCAN_μB": {"free OH": 1, "the slab that is left": 1.0}}, "trials_in_r²SCAN": [{"kick_eV": 7.712, "outcome": "OH comes clear, but would fall back", "after_fs": 95, "steps_calculated": 79, "highest_rise_of_the_group's_centre_Å": 3.31, "kinetic_energy_along_the_normal_eV": 0.13, "binding_that_remains_eV": 0.12, "spare_eV": -0.14, "gained_by_changes_of_spin_state_eV": 0.02, "drift_of_the_total_energy_%_of_the_kick": 2.0}, {"kick_eV": 8.136, "outcome": "OH leaves", "after_fs": 70, "steps_calculated": 60, "highest_rise_of_the_group's_centre_Å": 3.37, "kinetic_energy_along_the_normal_eV": 0.68, "binding_that_remains_eV": 0.15, "spare_eV": 0.39, "gained_by_changes_of_spin_state_eV": 0.02, "drift_of_the_total_energy_%_of_the_kick": 1.7}, {"kick_eV": 9.208, "outcome": "OH leaves", "after_fs": 53, "steps_calculated": 42, "highest_rise_of_the_group's_centre_Å": 3.38, "kinetic_energy_along_the_normal_eV": 1.9, "binding_that_remains_eV": 0.16, "spare_eV": 1.62, "gained_by_changes_of_spin_state_eV": 0.26, "drift_of_the_total_energy_%_of_the_kick": 1.4}], "the_slowest_flight_that_left": {"about": "In r²SCAN, after the kick of 8.136 eV. The rise, the kinetic energy and the pull are along the normal, for the centre of mass of the kicked atoms with any ligands that hung on them, less any that have broken away. Their moment is that within the PAW spheres, which hold only part of it.", "columns": ["fs", "rise_Å", "kinetic_energy_eV", "the_cell's_potential_energy_eV", "pull_back_eV_per_Å", "moment_μB"], "rows": [[5.76, 0.54, 6.81, 1.29, 3.98, 0.0], [12.32, 1.06, 4.63, 3.14, 4.0, 0.0], [20.32, 1.57, 2.77, 4.69, 3.19, 0.0], [29.32, 2.02, 1.7, 5.68, 1.73, 0.5], [42.82, 2.54, 1.07, 6.29, 0.8, 0.64], [57.82, 3.02, 0.79, 6.68, 0.41, 0.66]], "hardest_pull_eV_per_Å": 4.21, "at_a_rise_of_Å": 0.71, "as_OH_comes_clear": {"angle_from_the_normal_deg": 33, "kinetic_energy_of_its_sideways_motion_eV": 0.3, "kinetic_energy_of_its_rotation_and_vibration_eV": 0.0, "kinetic_energy_of_the_slab_eV": 0.46, "largest_move_of_an_atom_of_the_slab_Å": 0.85}}, "tests_of_the_method": {"The frozen removal energy in r²SCAN on a shifted 2×2 mesh": {"eV": 6.36, "difference_eV": 0.0, "difference_%": 0.0}}, "structure": {"about": "In Å, with atoms counted from 0.", "cell": [[12.878, 0.0, 0.0], [-6.439, 11.153, 0.0], [0.0, 0.0, 23.3]], "symbols": ["Si", "Si", "Si", "Si", "Si", "Si", "Si", "O", "O", "O", "O", "O", "O", "O", "O", "O", "O", "O", "O", "O", "O", "Si", "Si", "Si", "Si", "Si", "Si", "Si", "O", "O", "O", "O", "O", "O", "O", "O", "O", "O", "O", "O", "O", "O", "Si", "Si", "Si", "Si", "Si", "Si", "Si", "O", "O", "O", "O", "O", "O", "O", "O", "O", "O", "O", "O", "O", "O", "Si", "Si", "Si", "Si", "Si", "Si", "Si", "O", "O", "O", "O", "O", "O", "O", "O", "O", "O", "O", "O", "O", "O", "Si", "Si", "Si", "Si", "Si", "Si", "Si", "O", "O", "O", "O", "O", "O", "O", "O", "O", "O", "O", "O", "O", "O", "H", "H", "H", "H", "H", "H", "H", "H", "H", "H", "H", "H", "H", "H", "O", "O", "O", "O", "O", "O", "O", "H", "H", "H", "H", "H", "H", "H", "O", "O", "O", "O", "O", "O", "O", "H", "H", "H", "H", "H", "H", "H"], "positions": [[-0.493, 2.562, 3.098], [-1.413, 7.342, 3.098], [4.106, 0.968, 3.098], [3.186, 5.748, 3.098], [2.267, 10.528, 3.098], [7.786, 4.155, 3.098], [6.866, 8.935, 3.098], [0.478, 3.7, 3.697], [-0.442, 8.48, 3.697], [5.077, 2.107, 3.697], [4.157, 6.887, 3.697], [9.677, 0.514, 3.697], [8.757, 5.293, 3.697], [-5.042, 10.073, 3.697], [-2.709, 11.097, 4.291], [2.81, 4.724, 4.291], [1.891, 9.504, 4.291], [7.41, 3.131, 4.291], [6.49, 7.911, 4.291], [-0.869, 1.538, 4.291], [-1.789, 6.317, 4.291], [-3.974, 10.299, 4.89], [1.545, 3.926, 4.89], [0.625, 8.706, 4.89], [6.144, 2.333, 4.89], [5.224, 7.113, 4.89], [10.744, 0.739, 4.89], [-3.054, 5.519, 4.89], [2.008, 2.511, 5.503], [1.09, 7.292, 5.503], [6.609, 0.919, 5.505], [5.689, 5.699, 5.503], [4.768, 10.478, 5.504], [10.288, 4.105, 5.503], [-3.51, 8.885, 5.503], [-4.651, 11.141, 6.092], [0.869, 4.768, 6.092], [-0.051, 9.548, 6.092], [5.468, 3.175, 6.091], [4.548, 7.954, 6.092], [10.068, 1.581, 6.092], [9.148, 6.362, 6.092], [1.757, 1.473, 6.716], [0.839, 6.253, 6.716], [-0.081, 11.032, 6.717], [5.438, 4.661, 6.717], [4.518, 9.439, 6.717], [10.039, 3.067, 6.717], [-3.759, 7.847, 6.717], [0.32, 1.674, 7.424], [-0.599, 6.453, 7.422], [4.919, 0.08, 7.422], [4.001, 4.861, 7.424], [3.08, 9.642, 7.424], [8.601, 3.268, 7.424], [7.683, 8.049, 7.426], [2.913, 1.698, 7.823], [1.995, 6.479, 7.823], [7.512, 0.103, 7.827], [6.595, 4.886, 7.823], [5.674, 9.663, 7.824], [-1.685, 3.292, 7.824], [-2.602, 8.073, 7.823], [-0.403, 2.615, 8.524], [-1.32, 7.395, 8.521], [4.195, 1.021, 8.521], [3.277, 5.802, 8.522], [2.357, 10.581, 8.524], [7.877, 4.209, 8.522], [6.956, 8.988, 8.525], [0.658, 3.708, 9.048], [-0.257, 8.486, 9.045], [5.256, 2.115, 9.044], [4.338, 6.895, 9.047], [9.854, 0.524, 9.047], [8.936, 5.302, 9.048], [-4.865, 10.083, 9.051], [3.725, 0.204, 9.834], [2.806, 4.984, 9.835], [1.89, 9.761, 9.837], [7.404, 3.39, 9.834], [6.486, 8.169, 9.837], [-0.874, 1.796, 9.836], [-1.792, 6.577, 9.834], [-3.96, 10.46, 10.343], [1.561, 4.084, 10.342], [0.644, 8.862, 10.34], [6.158, 2.491, 10.338], [5.24, 7.269, 10.343], [10.757, 0.899, 10.342], [-3.036, 5.679, 10.34], [0.299, 1.628, 2.0], [-0.621, 6.408, 2.0], [4.898, 0.035, 2.0], [3.978, 4.815, 2.0], [3.058, 9.595, 2.0], [8.578, 3.222, 2.0], [7.658, 8.001, 2.0], [-1.658, 3.46, 2.441], [-2.578, 8.24, 2.441], [2.942, 1.867, 2.441], [2.022, 6.647, 2.441], [7.541, 0.274, 2.441], [6.621, 5.054, 2.441], [5.701, 9.833, 2.441], [0.004, 0.703, 2.009], [-0.916, 5.483, 2.009], [-1.836, 10.263, 2.009], [3.683, 3.89, 2.009], [2.764, 8.669, 2.009], [8.283, 2.296, 2.009], [7.363, 7.076, 2.009], [10.314, 3.192, 2.192], [-3.484, 7.972, 2.192], [2.035, 1.599, 2.192], [1.115, 6.379, 2.192], [6.634, 0.006, 2.192], [5.714, 4.786, 2.192], [4.794, 9.565, 2.192], [1.556, 0.225, 11.336], [0.635, 4.999, 11.335], [-0.284, 9.778, 11.332], [5.231, 3.406, 11.331], [4.313, 8.186, 11.335], [9.833, 1.817, 11.335], [8.917, 6.595, 11.334], [0.596, 0.038, 11.347], [-0.324, 4.811, 11.342], [-1.243, 9.589, 11.341], [4.272, 3.216, 11.34], [3.354, 7.996, 11.344], [8.874, 1.629, 11.344], [7.959, 6.406, 11.345], [2.299, 2.847, 11.077], [1.379, 7.624, 11.078], [6.894, 1.253, 11.075], [5.975, 6.03, 11.078], [5.052, 10.812, 11.078], [-2.3, 4.441, 11.076], [-3.224, 9.222, 11.079], [1.91, 1.964, 11.26], [0.988, 6.742, 11.26], [6.505, 0.37, 11.257], [5.584, 5.147, 11.258], [4.663, 9.929, 11.259], [10.188, 3.558, 11.259], [-3.612, 8.339, 11.261]], "held_atoms": [0, 1, 2, 3, 4, 5, 6, 7, 8, 9, 10, 11, 12, 13, 14, 15, 16, 17, 18, 19, 20, 21, 22, 23, 24, 25, 26, 27, 91, 92, 93, 94, 95, 96, 97, 98, 99, 100, 101, 102, 103, 104, 105, 106, 107, 108, 109, 110, 111, 112, 113, 114, 115, 116, 117, 118], "kicked_atoms": [119, 126], "direction_of_the_kick": [0, 0, 1], "moves_of_over_0.2_Å_by_the_end_of_the_trial_at_8.136_eV": {"O 55": [0.18, 0.32, 0.21], "Si 69": [-0.03, 0.15, 0.2], "O 76": [-0.34, 0.21, 0.55], "O 77": [-0.15, 0.12, 0.18], "Si 84": [-0.01, 0.01, 0.33], "O 119": [0.97, -0.55, 3.35], "H 126": [1.01, -0.49, 3.63], "H 140": [-0.31, 0.51, 0.61]}}, "run_times": ["r²SCAN relaxation in VASP (147 atoms): 1,088 s on 32 vCPUs (AMD EPYC).", "single point in VASP (r²SCAN), 7 runs (145 to 147 atoms): 67 to 462 s each on 32 vCPUs (AMD EPYC, Intel Xeon).", "single points of a free atom or molecule in VASP, in several spin states (r²SCAN), 4 runs (2 atoms): 36 to 76 s each on 16 vCPUs (AMD EPYC, Intel Xeon).", "a leg of a r²SCAN trajectory in VASP, 6 runs (147 atoms): 2,520 to 4,987 s each on 32 vCPUs (AMD EPYC, Intel Xeon).", "single points in VASP (r²SCAN, r²SCAN+rVV10, PBEsol, RPBE), 2 runs (145 to 147 atoms): 190 to 411 s each on 32 vCPUs (Intel Xeon).", "single points of a free atom or molecule in VASP, in several spin states (r²SCAN, r²SCAN+rVV10, PBEsol, RPBE) (2 atoms): 81 s on 16 vCPUs (AMD EPYC).", "r²SCAN single point in VASP, with Bader's charges by critic2 (147 atoms): 115 s on 32 vCPUs (AMD EPYC).", "single points in VASP (r²SCAN, HSE06), 2 runs (145 to 147 atoms): 706 to 869 s each on 32 vCPUs (Intel Xeon).", "single points of a free atom or molecule in VASP, in several spin states (r²SCAN, HSE06) (2 atoms): 133 s on 16 vCPUs (AMD EPYC)."]}